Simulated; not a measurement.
{"formula": "AgCuS", "space_group": "Pnma", "property": "point defect", "of": {"defect": "Cl on S's site"}, "method": {"name": "DD-RSH-CAM supercell at one k-point, with the atoms held where r²SCAN left them after a search in PBEsol, and corrected for its size", "program": "VASP 6.6.1, with our DFT code for the band gap and the permittivities, and pydefect 0.10.1 for the correction", "known_error": "Seventeen donors' levels were 0.19 eV from measured ones on average, but the six deeper than 0.1 eV were 0.4 off and the worst 1.7."}, "notes": ["Charges from +1 to −1 were calculated, in a supercell of 48 atoms whose images lie 10.3 Å apart. There, at one mean-value k-point, away from Γ, VASP relaxed twelve defect structures with PBEsol, and then, with r²SCAN, the best at each charge that the defect held. A relaxation stops, often at its first step in the second functional, once it is predicted to gain under 4 meV more in the first or 8 meV in the second, and that gain is counted. One that runs out of steps may have up to 50 meV left. The size correction (after Kumagai and Oba) uses a static permittivity of 12 to 22 by axis.", "Only the nearest neighbours are listed, so longer bonds may be left out.", "The remaining notes are on the crystal's structure and ground state.", "A measured crystal that otherwise matches it is reported with a distortion to a lower symmetry, which the calculated one lacks.", "r²SCAN puts Cu's and Ag's filled d levels too high, so such a compound's gap is typically 0.6 to 1.1 eV too narrow, and can close."], "caution": "Some of these results are doubtful; see the notes after them.", "structure": {"cell": {"a": 8.156, "b": 3.98, "c": 6.577}, "sites": [["Ag", "4c", 0.0127, 0.25, 0.1787], ["Cu", "4c", 0.24, 0.25, 0.8015], ["S", "4c", 0.2268, 0.25, 0.4519]], "relaxed_in": "r²SCAN", "starting_structure": "a measured one from the Crystallography Open Database"}, "values": {"host_band_gap_eV": 1.35, "stable_charges": [1, -1], "transition_levels": [{"charges": "+1/-1", "above_valence_band_eV": 1.01, "below_conduction_band_eV": 0.34}]}, "ground_state": {"method": "r²SCAN", "program": "our DFT code", "energy_above_hull_meV_per_atom": 17, "magnetic_order": "none"}, "notes_on_the_results": {"notes": ["VASP then ran DD-RSH-CAM on three of the defect's structures and on the perfect cell, with the atoms held. Those are the states that were stable in r²SCAN or might become so, and the hybrid hasn't tested any other charge. The valence-band top is the perfect cell's highest level, moved by r²SCAN's step from its k-point to the true top, and the gap of 1.3 eV is DD-RSH-CAM's by our DFT code. DD-RSH-CAM's share of exact exchange falls from 100% at short range to 10% at long range, which is the inverse of the crystal's electronic permittivity, and is half way between at 0.4 Å. In our tests DD-RSH-CAM gives Cu₂O its measured gap, but makes those of CuCl, CuBr and CuI 0.5 to 0.8 eV too wide.", "As the Fermi level rises through the gap, the defect's charge goes from +1 to −1. (+1/−1) lies 1.01 eV above the valence-band top and 0.34 eV below the conduction-band bottom. It takes more than one electron at once (negative U), and there the charge 0 lies 0.15 eV higher.", "Counting from the valence-band top, the study from r²SCAN's energies, in HSE06's gap of 1.2 eV, has (+1/−1) at 0.88 eV. That puts (+1/−1) 0.34 eV below HSE06's conduction-band bottom.", "At a charge of +1, it has 3 Cu at 2.40 to 2.73 Å and 2 Ag at 2.63 to 2.68 Å, where S had 3 Cu at 2.24 to 2.30 Å and 2 Ag at 2.50 Å. At a charge of −1, it has 3 Cu at 2.43 to 2.73 Å and 1 Ag at 2.60 Å, where S had 3 Cu at 2.24 to 2.30 Å and 2 Ag at 2.50 Å (of which 1 Ag is now 3.52 Å away), and lies 1.0 Å off the site, and 2 Ag atoms have moved 0.6 to 0.8 Å off their sites.", "At a charge of −1 at least one starting structure didn't settle, or rearranged the whole cell, and is left out.", "The remaining notes are on the crystal's structure and ground state.", "The crystal's relaxation began in space group Pmc2_1 with 12 atoms in the primitive cell, and ended within 0.03 Å of the higher symmetry of space group Pnma."]}, "run_times": {"this_property": ["Our DFT code, r²SCAN DFPT permittivity and Born charges with their ground state (12 atoms, 200 k-points, further k-points of its own for the field's response): 77 s on 16 vCPUs (AMD EPYC).", "Our DFT code, RPA@r²SCAN dielectric matrix at one q-point with its ground state (12 atoms, 2 k-points, 891 empty bands, 150 eV screening cutoff): 15 s on 16 vCPUs (AMD EPYC).", "Our DFT code, DD-RSH-CAM single point (12 atoms, 72 k-points): 72 s on 16 vCPUs (AMD EPYC).", "Our DFT code, DD-RSH-CAM's screened stand-in single point with band energies (12 atoms, 72 k-points, bands at 2 k-points): 1.8 min on 16 vCPUs (AMD EPYC).", "Our DFT code, r²SCAN single point (12 atoms, 54 k-points): 10 s on 4 vCPUs (AMD EPYC).", "Our DFT code, HSE06 single point with band energies (12 atoms, 72 k-points, bands at 2 k-points): 2.3 min on 16 vCPUs (AMD EPYC).", "Our DFT code, r²SCAN single point with band energies (12 atoms, 108 k-points, bands at 4 k-points): 13 s on 4 vCPUs (AMD EPYC).", "Our DFT code, r²SCAN DFPT Γ-point phonons, permittivity and Born charges with their ground state (12 atoms, 200 k-points, further k-points of its own for the field's response): 2.1 min on 16 vCPUs (AMD EPYC).", "pydefect, finite-size charge corrections, 13 runs: 2 to 4 s each on 4 vCPUs (AMD EPYC), summing to 38 s.", "Its runs, timed or not, include those on the perfect crystal, and the semilocal search for the defect's structures."]}}